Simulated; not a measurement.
{"formula": "CaPt4Au8", "space_group": "I4/mmm", "property": "orbital make-up of the electronic states", "method": {"name": "r²SCAN, with Löwdin's projections of the states", "program": "our DFT code", "known_error": "In our tests on 61 crystals, our DFT code and VASP agreed within 0.05 eV on a centre and 1 point on a share nine times in ten, but another choice of orbitals often changes a share by 10 to 60% of itself, and typically moves a centre by 0.1 eV, or by 0.3 for an early metal's d and 0.7 for a metal's p."}, "notes": ["Our DFT code projects the states on free atoms' orbitals, made orthogonal by Löwdin's method, and our own script averages over energy, so counts and shares are approximate.", "A shell's centre is the mean energy of the middle 80% of its filled states, over all its element's atoms, and its marks are the means around their 10% and 90% points. Its count includes its share of the bonds, so a formally empty shell has one too.", "Energies are from the Fermi level, and states are counted down to −12 eV. A shell may have gaps between its marks, so its centre is a mean and needn't be a level. Weight in a distant band can pull a mark far out, and the centre too.", "Densities of states are of both spins, and are converged to about 5%, except beside narrow peaks and in dips. Those at the Fermi level are averaged over about 0.1 eV, so beside a steep edge they take in its tail.", "The rest of the states lies in shells that aren't named, such as most elements' outer s, or in no orbital, as between the atoms. Most metals' empty p shells aren't projected on, so their neighbours' counts and shares take in part of that weight.", "The empty d shell of Ca is projected on for the shares, and not for the counts.", "The d shell of Ca is wide enough to take in part of the neighbours' states, so its weight at the Fermi level can be too high.", "These states are calculated without spin–orbit coupling, which would split Au 5d and Pt 5d."], "structure": {"cell": {"a": 9.274, "c": 5.563}, "sites": [["Ca", "2a", 0, 0, 0], ["Pt", "8f", 0.25, 0.25, 0.25], ["Au", "8i", 0.3303, 0, 0], ["Au", "8j", 0.2786, 0.5, 0]], "relaxed_in": "r²SCAN", "starting_structure": "a calculated one from the Alexandria database"}, "values": {"filled_shells": {"Pt 5d": {"electrons_per_atom": 9.1, "centre_eV": -2.89, "lower_mark_eV": -5.8, "upper_mark_eV": -0.8}, "Au 5d": {"electrons_per_atom": 9.7, "centre_eV": -4.09, "lower_mark_eV": -5.9, "upper_mark_eV": -1.9}}, "states_at_the_fermi_level_per_eV_per_atom": 0.47, "mean_states_per_eV_per_atom_in_ranges_from_the_fermi_level": {"−1.5 to 0 eV": 0.83, "−0.3 to 0 eV": 0.48, "0 to 0.3 eV": 0.39, "0 to 1.5 eV": 0.29}, "shares_at_the_fermi_level_percent": {"Pt 5d": 42, "Au 5d": 22, "Ca 3d": 2, "the rest": 34}, "states_at_the_fermi_level_per_eV_per_atom_of_its_element": {"Ca 3d": 0.14, "Pt 5d": 0.64, "Au 5d": 0.17}}, "ground_state": {"method": "r²SCAN", "program": "our DFT code", "energy_above_hull_meV_per_atom": 45, "magnetic_order": "none"}, "notes_on_the_results": {"notes": ["Within 1.5 eV of the Fermi level the density of states, per eV and atom and averaged over about 0.1 eV, is highest (1.63) at the lower end of that range. Within 1.5 eV of the Fermi level it is lowest (0.23) at +1.40 eV."]}, "run_times": {"this_property": ["Our DFT code, r²SCAN single point with density of states, 2 runs (13 atoms, 8×8×8 k-mesh, 14×14×14 k-mesh for the density of states): 72 to 79 s each on 16 vCPUs (Intel Xeon).", "Of these, the runs added for the analysis of the shells (methods run: r²SCAN) used 19 vCPU-minutes.", "Of these, the runs added for the analysis of the Fermi level (methods run: r²SCAN) used 21 vCPU-minutes.", "A calculation may also rest on runs that weren't added for it."]}}